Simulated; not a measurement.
{"formula": "Y4SbAsSe2", "space_group": "P2/m", "property": "Bader charges", "method": {"name": "r²SCAN+rVV10, with Bader's analysis of the density", "program": "our DFT code", "known_error": "In our tests on over 100 crystals, our DFT code's and VASP's mean charges of an element differed by 0.01 e in the median, and by about 0.3 e at most, in perchlorates, where our DFT code's match a calculation with all the electrons."}, "notes": ["Sites are numbered by element in the order of the structure's list, and are given only where an element's atoms differ by 0.05 e or more.", "A Bader charge is not an oxidation state: in a salt it's usually smaller, and in an alloy it also counts how the atoms share the space.", "Our own script averages the atoms' charges, and gives any maximum of the density on a bond between two like atoms of a non-metal or metalloid to those atoms.", "Electrons between the atoms, as in an electride, count as an atom's unless the density has a maximum there.", "The values leave out spin–orbit coupling."], "structure": {"cell": {"a": 7.165, "b": 4.155, "c": 7.23, "beta": 109.51}, "sites": [["Y", "2m", 0.2442, 0, 0.7369], ["Y", "2n", 0.253, 0.5, 0.2631], ["Sb", "1a", 0, 0, 0], ["As", "1f", 0, 0.5, 0.5], ["Se", "1e", 0.5, 0.5, 0], ["Se", "1g", 0.5, 0, 0.5]], "relaxed_in": "r²SCAN+rVV10", "starting_structure": "a calculated one from the Alexandria database"}, "values": {"mean_charges_e": {"Y": 1.74, "Sb": -1.83, "As": -1.98, "Se": -1.58}, "charges_of_unlike_sites_e": {"Se1": -1.54, "Se2": -1.62}, "mean_basin_volumes_Å3": {"Y": 16.1, "Sb": 38.9, "As": 33.8, "Se": 32.8}}, "ground_state": {"method": "r²SCAN+rVV10", "program": "our DFT code", "energy_above_hull_meV_per_atom": 22, "magnetic_order": "none"}, "run_times": {"this_property": ["Our DFT code, r²SCAN+rVV10 single point with Bader charges (8 atoms, 420 k-points): 14 s on 16 vCPUs (AMD EPYC)."]}}